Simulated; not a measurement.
{"formula": "SrAgF6", "space_group": "R-3m", "property": "magnetic ordering temperature, exchange couplings and magnons", "method": {"name": "r²SCAN linear response, with a classical Monte Carlo", "program": "The DFT code and UppASD 6.0.2"}, "notes": ["These values belong to the calculated collinear order, which may well not be the real one, and another order would have others.", "The spins are turned slightly, with all the electrons free to relax, and the energy is mapped on E = −Σ J e·e over pairs of unit vectors, so a positive J favours parallel spins.", "The Curie–Weiss temperature is much rougher than an ordering temperature, and can have the wrong sign where couplings compete.", "A coupling's neighbours are the number of such pairs that an atom of its first site has, on average.", "The remaining notes are on the crystal's structure and ground state.", "Without a U, r²SCAN can turn an insulating oxide or halide with moments into a metal.", "r²SCAN can give a metal moments that are too large, or that the real one lacks, and can choose the wrong order."], "caution": "Some of these results are doubtful; see the notes after them.", "structure": {"cell": {"a": 7.296, "c": 6.966}, "sites": [["Ag", "3a", 0, 0, 0], ["Sr", "3b", 0, 0, 0.5], ["F", "18h", 0.1197, 0.8803, 0.1831]], "relaxed_in": "r²SCAN", "starting_structure": "a calculated one from the Alexandria database"}, "values": {"curie_temperature_K": 140, "mean_field_temperature_K": 235, "curie_weiss_temperature_K": 235, "model_keeps_the_order": true, "magnon_bandwidth_meV": 333, "mean_spins_with_what_they_induce_μB": {"Ag": 1.0}, "chief_couplings": [{"pair": "Ag–Ag", "distance_Å": 4.81, "neighbours": 6, "J_meV": 0.1}, {"pair": "Ag–Ag", "distance_Å": 6.27, "neighbours": 6, "J_meV": 13.7}, {"pair": "Ag–Ag", "distance_Å": 7.3, "neighbours": 6, "J_meV": -1.3}, {"pair": "Ag–Ag", "distance_Å": 10.2, "neighbours": 6, "J_meV": -1.3}, {"pair": "Ag–Ag", "distance_Å": 12.54, "neighbours": 6, "J_meV": -1.2}]}, "ground_state": {"method": "r²SCAN", "program": "dft", "energy_above_hull_meV_per_atom": 14, "magnetic_order": "ferromagnetic", "kind_of_order_is_decided_in_this_method": false}, "notes_on_the_results": {"notes": ["An oxide or a halide without a gap is often a false metal, whose couplings can be far from the real crystal's.", "In this calculation it is a metal. Divalent silver is like divalent copper, for which KCuF₃ came out over four times too warm, and it has hardly been tested here.", "All of one atom's couplings add up to: Ag +60.8 meV. The model fades them out between 12 and 24 Å, and each sum is of the faded ones, though the chief couplings are given whole.", "In the model this order is stable against every small turn, so no spiral, canting or other order lies lower.", "Moments this small change their size as they turn, which the model leaves out, so the temperatures may be wrong by a factor of two or more.", "The magnons are from linear spin-wave theory without anisotropy, and the stiffness D of ħω = Dq² is 302 meV Å², the geometric mean of three principal values that run from 230 to 510. That is an exchange stiffness A of 1.1 pJ/m. But the long waves depend too much on distant couplings for that to be given as a value. The higher magnons would be broadened by the electrons' spin flips. The model holds these small moments at a fixed size, so its magnons may be far off.", "The response is on a k-mesh of 1,000 points, with a smearing of 0.1 eV.", "A metal's distant couplings converge slowly. In our test on 142 metals of up to 16 atoms, by the force theorem, a k-mesh 1.5 times as fine, with the couplings faded out by 36 Å, changed the mean-field temperature by a median 1%. It changed those stiffnesses and magnon speeds that we would give as values by a median 3%, and one in ten by over 14%, and it reversed the order's stability against small turns in 9 of the metals.", "The remaining notes are on the crystal's structure and ground state.", "The crystal lies 14 meV per atom above another structure of this formula, one from Alexandria in space group P-1.", "The magnetic order is undecided, since the lowest states are too close to rank with confidence.", "The Ag ions lie on a symmetry axis and, by a rough count from the net moment, may have their d level partly filled, and no run started from a Jahn–Teller distortion that alternates from ion to ion. So r²SCAN could have missed a gap that needs such a distortion, or an order of the orbitals or charges."]}, "run_times": {"this_property": ["r²SCAN single point (8 atoms, 175 k-points, spin-polarised, light settings): 8 s on 4 vCPUs (AMD EPYC).", "r²SCAN single point with exchange couplings (8 atoms, 10×10×10 k-mesh, spin-polarised): 3.3 min on 4 vCPUs (Intel Xeon).", "UppASD, classical Heisenberg Monte Carlo temperature scan with the model's ground state and spin waves (1 spin and 276 couplings per cell, supercells of some thousands of spins): 3.7 min on 2 vCPUs (AMD EPYC).", "Together these used 21 vCPU-minutes."]}}